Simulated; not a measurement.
{"property": "capture of carriers at a defect's level", "host": "wurtzite GaN", "formula": "GaN", "space_group": "P6_3mc", "defect": "an interstitial F next to an interstitial F", "symbol": "F_i–F_i", "level": "(-1/-2)", "series": ["Capture at the levels of F_i–F_i in wurtzite GaN", "Capture at the (-1/-2) level of F_i in wurtzite GaN, alone and with a neighbouring defect"], "method": "Every value is calculated by DFT, and not measured, in our plane-wave PAW DFT code. Each is under its method's name: the screened hybrid HSE06; DD-r²SCAN, which is r²SCAN with a share of 1/ε∞ = 0.184 of unscreened exact exchange; the middle-range hybrid HISS; or plain r²SCAN, whose gap is too narrow. The cell has 156 sites, on r²SCAN's lattice, with one mean-value k-point and smooth cutoffs centred on 510 eV (HSE06 and HISS) and 570 eV (DD-r²SCAN and r²SCAN). Each charge's start came from a search of many sites, shapes and spins in r²SCAN and HSE06, on an earlier build. HSE06 relaxed those starts. To find two states that a downhill path joins, one charge's structure is then given the other charge and relaxed. Each method relaxed both states at those spins, and followed each along the line through the minima, with closed shells kept unpolarised. Lower electronic states were searched for at both minima's structures, and not at the other points. The points take a looser SCF tolerance than the default, which moved a test's energy by under 0.2 meV. Where the carrier leaves its orbital on the defect, the difference of the two curves is extended as a straight line. Levels have Kumagai and Oba's correction (Phys. Rev. B 89, 195205), and count from that method's own band edges. The ions beyond the cell are added, as a second vibration that a point charge displaces, to the relaxation energies, Huang–Rhys factors, light, barriers and cross-sections. Cross-sections follow Alkauskas, Yan and Van de Walle (Phys. Rev. B 90, 075202), on each method's anharmonic curves. All take HSE06's electron–phonon coupling with the bands within 26 meV of the edge, uncorrected for the cell's charge, and a point charge's Sommerfeld factor at HSE06's harmonic mean mass. That analysis is by our own code. There is no spin–orbit coupling, dispersion term, vibrational entropy or narrowing of the gap by vibrations.", "lab_check": {"result": "This kind missed most of the marks that were set before it was compared with measurements. Only its levels passed. The figures are HSE06's, mostly for Si, Ge and GaN, and no gate oxide or silicon nitride was checked.", "levels": "Passed in HSE06 and DD-r²SCAN, and missed in the other two. 55 of 57 were found, and missed by 0.13 eV on average (10% of the gap), and by up to 0.67. DD-r²SCAN's missed by 0.13, HISS's by 0.18 and r²SCAN's by 0.28. Differences within a host missed by 0.14 eV, which is 90% of their mean size, though those over 0.2 eV had the right sign in 93% of pairs. The only three in oxides (Ga₂O₃ and ZnO) were all about 0.4 eV too shallow (34 to 71% of their depth). HSE06's gaps of GaN and AlN are 8% too narrow, and the other hybrids' 5 to 16% too wide. Oxides' gaps may be further off.", "relaxation_energies": "Missed. 20 were too large by 0.17 eV on average (53% of the measured mean), as an offset and not a factor, and the other hybrids' were larger still. In GaN about 0.07 eV of that comes from how the measured ones are defined. Changes within a host were good to 28%, and those over 0.1 eV had the right sign in 96% of pairs. Ten phonon energies were 37% too low, largely as they leave out the ions beyond the cell.", "light": "Missed. All 16 energies were too low, by 0.45 eV on average (17%; DD-r²SCAN's missed by 12% and HISS's by 11%) and by up to 1.3 in ZnO, though changes over 0.2 eV within a host all had the right sign. Ten widths in GaN were within 11% on average, but their order was unreliable.", "cross_sections": "Missed badly. 30 of 44 got a value. The 16 that release under three times their relaxation energy were off by a median factor of 10, and by up to 10⁵. The other 14 were off by a median factor of about 6,000, and by up to 10¹⁰ or more, nearly all too low, as were all 7 at attractive centres.", "barriers": "Missed. The cross-sections' own had a value for only 11, which missed by 0.02 eV on average, or as much as their size. Of the 16 classical barriers on the curves, 8 were under 0.1 eV, and the rest were 0.12 to 2.3 eV. So a high barrier or a small cross-section here doesn't show that the real capture is slow."}, "known_error": "A random sample, of 69 levels of 25 defects, was repeated in HSE06 in a cell about twice as large, at one k-point. In gaps over 2 eV the levels moved by 0.3% of the gap on average, the relaxation energies by 1.5% of their mean and the barriers by 5% of theirs. In narrower gaps those were 1.3%, 7% and 27%, the last mostly in a few cases. Cross-sections typically moved under twofold, but at worst by over 10⁵ (in Ge). By the later, fuller set of those repeats, about one in nine distances between the minima, and one in seven Huang–Rhys factors, moved by 10% or more. Searching 26 crossings in all coordinates changed their barriers by about 20% of their mean, and lowered 5 by over 0.1 eV. In a small cell, VASP's HSE06 repeated 172 sums of the two relaxation energies to 0.3% of their mean in the wider gaps, and to 0.5% in the narrower. In one more it ended in another electronic state, and was 55% higher. A barrier that rests on an extended curve is rough. Searching 61 defects again, with three times the random moves, found a lower state at 7 of their 183 stable charges (4%).", "definitions": "Q is the mass-weighted distance along the straight line from the higher charge's minimum (x = 0) to the lower's (x = 1). A charge's relaxation energy is its energy at the other's structure above its own minimum. Its phonon energy is from the cell's curvature along Q about that minimum, and its Huang–Rhys factor counts the phonons in its relaxation. A barrier on the curves is the least classical energy at which the two states meet, with the carrier at its band's edge. Tunnelling or a crossing off the line can make a real activation energy far lower, and a repulsive centre's field adds to it. Marcus's is (released − λ)²/4λ, for the mean relaxation energy λ, where the two are within twofold. A capture is inverted if it releases more than the final charge's relaxation energy. Light's energies are vertical ones, between the level and that band's edge. They're given where they lie in the gap and both charges keep the carrier on the defect, and don't show that it glows. A width is at half height, for a Gaussian. It takes one vibration along the line for all those in the cell, and so is narrower than they would give wherever soft and stiff ones both take part. A cross-section is for direct capture by many phonons alone, into one final structure, and is the coefficient over √(3kT/m), with the density-of-states mass. It leaves out capture through excited or hydrogen-like states, other vibrations, Auger capture and light, so a real one can be far larger. The carrier is taken to be in its band, though many oxides trap holes by themselves. A host's atom between the sites, with an empty site beside it, has sometimes just swung aside by about 1 Å, with its bonds whole. A small v is a vacancy.", "band_gap_eV": {"HSE06": 3.21, "DD-r²SCAN": 3.69, "HISS": 4.06, "r²SCAN": 2.36}, "level_above_valence_band_eV": {"HSE06": 2.11, "DD-r²SCAN": 2.42, "HISS": 2.58, "r²SCAN": 1.62}, "distance_between_the_minima_u½Å": {"HSE06": 2.49, "DD-r²SCAN": 2.57, "HISS": 2.64, "r²SCAN": 2.42}, "longest_move_of_an_atom_Å": {"HSE06": 0.23, "DD-r²SCAN": 0.24, "HISS": 0.25, "r²SCAN": 0.22}, "part_of_each_relaxation_energy_from_ions_beyond_the_cell_eV": 0.14, "states": [{"charge": -1, "net_spin_μB": 1, "structure_in_HSE06": "One F lies between the sites, with 5 Ga at 1.91 to 2.45 Å, 4 N at 2.29 to 2.43 Å and 1 F at 2.42 Å. One F lies between the sites, with 5 Ga at 1.91 to 2.46 Å, 4 N at 2.28 to 2.43 Å and 1 F at 2.42 Å. Those two atoms are 2.42 Å apart. Of the host's other atoms, these have drawn apart: Ga–N from 1.95 to 3.14 Å.", "relaxation_energy_eV": {"HSE06": 1.0, "DD-r²SCAN": 1.08, "HISS": 1.21, "r²SCAN": 0.87}, "phonon_energy_meV": {"HSE06": 35, "DD-r²SCAN": 35, "HISS": 37, "r²SCAN": 34}, "Huang_Rhys_factor": {"HSE06": 26.0, "DD-r²SCAN": 28.0, "HISS": 31.0, "r²SCAN": 23.0}}, {"charge": -2, "net_spin_μB": 0, "structure_in_HSE06": "One F lies between the sites, with 5 Ga at 1.90 to 2.46 Å, 4 N at 2.42 to 2.46 Å and 1 F at 2.46 Å. One F lies between the sites, with 5 Ga at 1.90 to 2.46 Å, 4 N at 2.42 to 2.47 Å and 1 F at 2.46 Å. Those two atoms are 2.46 Å apart. Of the host's other atoms, these have drawn together: N–Ga from 3.23 to 2.04 Å. Of the host's other atoms, these have drawn apart: Ga–N from 1.95 to 3.31 Å.", "relaxation_energy_eV": {"HSE06": 1.12, "DD-r²SCAN": 1.16, "HISS": 1.22, "r²SCAN": 1.05}, "phonon_energy_meV": {"HSE06": 42, "DD-r²SCAN": 42, "HISS": 42, "r²SCAN": 42}, "Huang_Rhys_factor": {"HSE06": 25.0, "DD-r²SCAN": 26.0, "HISS": 27.0, "r²SCAN": 23.0}}], "electron_capture": {"reaction": "F_i–F_i(-1) + e⁻ → F_i–F_i(-2)", "centre": "repulsive", "energy_released_eV": {"HSE06": 1.1, "DD-r²SCAN": 1.27, "HISS": 1.48, "r²SCAN": 0.75}, "barrier_on_the_curves_eV": {"HSE06": 0.0, "DD-r²SCAN": 0.0, "HISS": 0.02, "r²SCAN": 0.02}, "Marcus's_barrier_eV": {"HSE06": 0.0, "DD-r²SCAN": 0.01, "HISS": 0.01, "r²SCAN": 0.01}, "emitted_light_eV": {"DD-r²SCAN": 0.11, "HISS": 0.25}, "absorbed_light_that_frees_the_carrier_eV": {"HSE06": 2.1, "DD-r²SCAN": 2.35, "HISS": 2.68, "r²SCAN": 1.62}, "doubts_on_the_cross_section": "The coupling along the line is very weak, as it is where symmetry forbids it, so other vibrations, or a band just past the edge, may carry the capture.", "direct_multiphonon_cross_section_at_300_K_cm²": {"HSE06": 3e-19, "DD-r²SCAN": 3.2e-19, "HISS": 2.4e-19, "r²SCAN": 1.1e-19}, "its_range_among_the_hybrids_in_decades": 0.1, "in_HSE06": {"coupling_eV_per_u½Å": 0.0012, "coupling_taken_at": "F_i–F_i(-2)", "Sommerfeld_factor_at_300_K": 0.034, "coefficient_at_300_K_cm³_per_s": 7.8e-12, "cross_section_cm²": {"150 K": 1.4e-19, "450 K": 3.8e-19}, "its_activation_energy_near_300_K_eV": 0.02}}, "hole_capture": {"reaction": "F_i–F_i(-2) + h⁺ → F_i–F_i(-1)", "centre": "attractive", "energy_released_eV": {"HSE06": 2.11, "DD-r²SCAN": 2.42, "HISS": 2.58, "r²SCAN": 1.62}, "barrier_rests_on_an_extended_curve_in": "HSE06, DD-r²SCAN, HISS and r²SCAN", "Marcus's_barrier_eV": {"HSE06": 0.26, "DD-r²SCAN": 0.38, "HISS": 0.38, "r²SCAN": 0.11}, "emitted_light_eV": {"HSE06": 1.11, "DD-r²SCAN": 1.34, "HISS": 1.38, "r²SCAN": 0.75}, "its_width_at_0_K_eV": {"HSE06": 0.44, "DD-r²SCAN": 0.46, "HISS": 0.5, "r²SCAN": 0.4}, "absorbed_light_that_frees_the_carrier_eV": {"DD-r²SCAN": 3.58, "HISS": 3.81}, "doubts_on_the_cross_section": "With the coupling at F_i–F_i(-2) instead, HSE06 gives 3.6e-20 cm². An attractive centre often captures much faster through its hydrogen-like states.", "direct_multiphonon_cross_section_at_300_K_cm²": {"HSE06": 1.2e-18, "DD-r²SCAN": 4.9e-20, "HISS": 1.2e-19, "r²SCAN": 8.5e-17}, "its_range_among_the_hybrids_in_decades": 1.4, "in_HSE06": {"coupling_eV_per_u½Å": 0.0071, "coupling_taken_at": "F_i–F_i(-1)", "Sommerfeld_factor_at_300_K": 23.0, "coefficient_at_300_K_cm³_per_s": 1.2e-11, "cross_section_cm²": {"150 K": 7.1e-19, "450 K": 3e-18}, "its_activation_energy_near_300_K_eV": 0.05}}, "agreement_between_methods": {"the_level_lies": {"in the gap's upper half": "HSE06, DD-r²SCAN, HISS and r²SCAN"}, "the_lower_barrier_on_the_curves_is": {"the electron's": "HSE06, DD-r²SCAN, HISS and r²SCAN"}, "the_electron's_capture_is": {"not inverted": "HSE06 and r²SCAN", "inverted": "DD-r²SCAN and HISS"}, "the_hole's_capture_is": {"inverted": "HSE06, DD-r²SCAN, HISS and r²SCAN"}, "range_of_λ_among_the_hybrids_as_percent_of_its_mean": 14}, "atoms_in_HSE06": {"orbital_that_takes_the_carrier": "By Löwdin's projections at x = 0.5 and one k-point, which can make like atoms differ, it has 64% on N1 (mostly p), 6% on N9 (mostly p) and 6% on N8 (mostly p), and 5% on the half of the atoms that is furthest from the defect.", "bonds_and_near_distances_that_change_most_Å_from_-1_to_-2": ["N1–Ga7 2.465 → 2.042", "Ga7–N11 1.969 → 2.131", "Ga6–N1 1.957 → 1.905", "Ga5–F2 2.278 → 2.233", "Ga4–F1 2.272 → 2.233", "Ga8–N8 1.922 → 1.885"], "columns": "atom | place at x = 0, in Å from the defect's middle | move to x = 1, in Å | moments at x = 0 and 1, in μB | Bader charges likewise", "nearest_atoms": ["F1 | -0.61 1.05 0.00 | -0.03 0.00 -0.02 | 0.04 0.00 | -0.84 -0.85", "F2 | 0.61 -1.05 0.00 | -0.01 -0.03 -0.02 | 0.04 0.00 | -0.84 -0.85", "Ga1 | 0.53 0.30 -1.35 | 0.00 0.00 0.02 | 0.00 0.00 | 1.83 1.84", "Ga2 | 2.14 -2.36 -0.89 | -0.01 0.01 0.01 | 0.00 0.00 | 1.74 1.74", "Ga3 | -0.97 3.04 -0.90 | 0.01 -0.01 0.01 | 0.00 0.00 | 1.74 1.74", "Ga4 | -2.56 0.33 -0.91 | 0.01 0.00 0.01 | 0.00 0.00 | 1.73 1.73", "Ga5 | -0.99 -2.38 -0.92 | 0.01 0.01 0.01 | 0.00 0.00 | 1.73 1.73", "N1 | 0.64 0.37 1.79 | -0.02 -0.01 0.19 | 0.71 0.00 | -1.22 -1.66", "N2 | 2.25 -0.56 -1.71 | 0.00 0.00 0.00 | 0.00 0.00 | -1.68 -1.68", "N3 | 0.64 2.23 -1.71 | 0.01 0.00 0.00 | 0.00 0.00 | -1.68 -1.68", "N4 | 2.24 -2.47 1.09 | 0.00 0.01 0.01 | 0.00 0.00 | -1.66 -1.66", "N5 | -1.02 3.18 1.08 | 0.01 -0.01 0.01 | 0.00 0.00 | -1.66 -1.66", "N6 | -1.07 -2.44 1.07 | 0.00 0.00 0.00 | 0.00 0.00 | -1.66 -1.66", "N7 | -2.66 0.30 1.08 | -0.01 0.00 0.00 | 0.00 0.00 | -1.66 -1.66", "Ga6 | -1.06 -0.60 1.76 | 0.03 0.02 0.00 | 0.01 0.00 | 1.74 1.73", "N8 | 0.57 2.23 3.73 | 0.00 0.10 0.03 | 0.04 0.00 | -1.68 -1.71", "N9 | 2.22 -0.61 3.73 | 0.08 -0.05 0.03 | 0.04 0.00 | -1.68 -1.71", "N10 | -1.06 -0.61 3.73 | -0.06 -0.04 0.02 | 0.01 0.00 | -1.69 -1.71", "Ga7 | 0.57 0.33 4.25 | 0.01 0.01 -0.23 | 0.02 0.00 | 1.70 1.73", "Ga8 | -1.04 3.12 4.30 | 0.00 0.02 0.01 | 0.00 0.00 | 1.69 1.69", "N11 | 0.57 0.33 6.22 | 0.00 0.00 -0.07 | 0.00 0.00 | -1.69 -1.68"]}, "curves_in_HSE06": {"columns": "x | Q in u½Å | the cell's energy in eV above its own minimum, of F_i–F_i(-1) | of F_i–F_i(-2). Brackets mark a point that the curve leaves out, as one charge's electrons are changing their state there or before it, and a dash one that wasn't obtained.", "points": ["-1.59 | -3.96 | 2.616 | (5.597)", "-1.19 | -2.96 | 1.413 | 4.094", "-0.79 | -1.98 | 0.612 | 2.830", "-0.40 | -0.99 | 0.148 | 1.791", "0.00 | 0.00 | 0.000 | 0.980", "0.25 | 0.62 | 0.056 | 0.582", "0.50 | 1.24 | 0.221 | 0.276", "0.75 | 1.87 | 0.489 | 0.075", "1.00 | 2.49 | 0.857 | 0.000", "1.35 | 3.36 | (1.539) | 0.185", "1.61 | 4.02 | (2.177) | 0.649", "1.86 | 4.62 | – | 1.457", "2.08 | 5.18 | – | 2.670"]}, "host_crystal": {"primitive_cell_Å": ["3.1839 0.0000 0.0000", "-1.5920 2.7574 0.0000", "0.0000 0.0000 5.1846"], "supercell_matrix": [[3, -1, 1], [-2, -3, 2], [1, -2, -2]], "nearest_image_Å": 12.6, "means_over_directions_in_r²SCAN": {"optical_permittivity": 5.43, "static_permittivity": 9.95, "mean_longitudinal_optical_phonon_meV": 91}, "masses_of_one_band_and_valley_in_HSE06": {"electron": {"density_of_states": 0.2, "harmonic_mean": 0.2}, "hole": {"density_of_states": 1.4, "harmonic_mean": 0.51}}}, "run_times": ["HSE06 relaxation and search for lower electronic states in our DFT code, 3 runs (158 atoms): 20 to 28 s each on one H100.", "HSE06 in our DFT code: both charges' relaxations, the points of both curves, and the searches for lower electronic states (158 atoms): 162 s on one H100.", "HSE06 relaxation of the perfect supercell, and band edges in the primitive cell, in our DFT code (156 atoms): 16 s on one H200.", "HSE06 electron–phonon couplings with the band edges in our DFT code (158 atoms): 146 s on one H100.", "DD-r²SCAN in our DFT code: both charges' relaxations, the points of both curves, and the searches for lower electronic states (158 atoms): 243 s on one H100.", "DD-r²SCAN relaxation of the perfect supercell, and band edges in the primitive cell, in our DFT code (156 atoms): 23 s on one H200.", "HISS in our DFT code: both charges' relaxations, the points of both curves, and the searches for lower electronic states (158 atoms): 260 s on one H100.", "HISS relaxation of the perfect supercell, and band edges in the primitive cell, in our DFT code (156 atoms): 27 s on one H200.", "r²SCAN in our DFT code: both charges' relaxations, the points of both curves, and the searches for lower electronic states (158 atoms): 980 s on 32 vCPUs (AMD EPYC 9755).", "r²SCAN relaxation of the perfect supercell, and band edges in the primitive cell, in our DFT code (156 atoms): 24 s on 32 vCPUs (AMD EPYC)."]}